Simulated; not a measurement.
{"formula": "Ba4MgIn2", "space_group": "R-3m", "property": "orbital make-up of the electronic states", "method": {"name": "r²SCAN, with Löwdin's projections of the states", "program": "our DFT code", "known_error": "In our tests on 61 crystals, our DFT code and VASP agreed within 0.05 eV on a centre and 1 point on a share nine times in ten, but another choice of orbitals often changes a share by 10 to 60% of itself, and typically moves a centre by 0.1 eV, or by 0.3 for an early metal's d and 0.7 for a metal's p."}, "notes": ["Our DFT code projects the states on free atoms' orbitals, made orthogonal by Löwdin's method, and our own script averages over energy, so counts and shares are approximate.", "A shell's centre is the mean energy of the middle 80% of its filled states, over all its element's atoms, and its marks are the means around their 10% and 90% points. Its count includes its share of the bonds, so a formally empty shell has one too.", "Energies are from the Fermi level, and states are counted down to −17 eV. A shell may have gaps between its marks, so its centre is a mean and needn't be a level. Weight in a distant band can pull a mark far out, and the centre too.", "Densities of states are of both spins, and are converged to about 5%, except beside narrow peaks and in dips. Those at the Fermi level are averaged over about 0.1 eV, so beside a steep edge they take in its tail.", "The rest of the states lies in shells that aren't named, such as most elements' outer s, or in no orbital, as between the atoms. Most metals' empty p shells aren't projected on, so their neighbours' counts and shares take in part of that weight.", "The empty d shell of Ba is projected on for the shares, and not for the counts.", "The d shell of Ba is wide enough to take in part of the neighbours' states, so its weight at the Fermi level can be too high.", "These states are calculated without spin–orbit coupling, which would split Ba 5p and In 5p."], "values": {"filled_shells": {"Ba 5p": {"electrons_per_atom": 6.0, "centre_eV": -14.26, "lower_mark_eV": -14.6, "upper_mark_eV": -13.9}, "In 5s": {"electrons_per_atom": 1.7, "centre_eV": -4.91, "lower_mark_eV": -5.2, "upper_mark_eV": -4.2}, "In 5p": {"electrons_per_atom": 3.4, "centre_eV": -0.73, "lower_mark_eV": -3.0, "upper_mark_eV": -0.2}}, "states_at_the_fermi_level_per_eV_per_atom": 1.0, "mean_states_per_eV_per_atom_in_ranges_from_the_fermi_level": {"−1.5 to 0 eV": 0.91, "−0.3 to 0 eV": 1.01, "0 to 0.3 eV": 0.98, "0 to 1.5 eV": 0.78}, "shares_at_the_fermi_level_percent": {"In 5p": 49, "Ba 5d": 41, "In 5s": 1, "the rest": 10}, "states_at_the_fermi_level_per_eV_per_atom_of_its_element": {"Ba 5d": 0.71, "In 5s": 0.022, "In 5p": 1.71}}, "structure": {"cell": {"a": 6.035, "c": 29.458}, "sites": [["Ba", "6c", 0, 0, 0.1263], ["Ba", "6c", 0, 0, 0.3773], ["Mg", "3a", 0, 0, 0], ["In", "6c", 0, 0, 0.2532]], "relaxed_in": "r²SCAN", "starting_structure": "a calculated one from the Alexandria database"}, "ground_state": {"method": "r²SCAN", "program": "our DFT code", "energy_above_hull_meV_per_atom": 71, "magnetic_order": "none"}, "notes_on_the_results": {"notes": ["Within 1.5 eV of the Fermi level the density of states, per eV and atom and averaged over about 0.1 eV, is highest (1.65) at −0.60 eV. It stays above half of that from −0.88 to +0.23 eV. Within 1.5 eV of the Fermi level it is lowest (0.32) at −1.10 eV."]}, "run_times": {"this_property": ["Our DFT code, r²SCAN single point with density of states, 2 runs (7 atoms, 7×7×7 k-mesh, 13×13×13 k-mesh for the density of states): 24 to 26 s each on 16 vCPUs (AMD EPYC).", "Of these, the runs added for the analysis of the shells (methods run: r²SCAN) used 6.9 vCPU-minutes.", "Of these, the runs added for the analysis of the Fermi level (methods run: r²SCAN) used 6.4 vCPU-minutes.", "A calculation may also rest on runs that weren't added for it."]}}